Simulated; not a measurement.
{"formula": "BaIr2Ge2", "space_group": "Fddd", "property": "Mössbauer parameters", "of": {"nucleus": "193Ir"}, "method": {"name": "r²SCAN", "program": "dft", "known_error": "These runs use's own PAW data, which differ from the ground state's."}, "notes": ["Spin–orbit coupling is left out, which can move the gradients at and beside Ir. In our tests it moved some heavy elements' by next to nothing, and Bi's in Bi₂Se₃ by over half."], "structure": {"origin_choice": 2, "cell": {"a": 6.454, "b": 10.559, "c": 12.738}, "sites": [["Ba", "8a", 0.125, 0.125, 0.125], ["Ir", "16g", 0.125, 0.125, 0.5061], ["Ge", "16f", 0.125, 0.4425, 0.125]], "relaxed_in": "r²SCAN", "starting_structure": "a calculated one from the Alexandria database"}, "values": {"sites": {"Ir": {"isomer_shift_mm_per_s": -0.29, "quadrupole_splitting_mm_per_s": -1.68, "Vzz_1e21_V_per_m2": -9.97, "asymmetry": 0.77, "Vzz_axis": "along c"}}}, "ground_state": {"method": "r²SCAN", "program": "dft", "energy_above_hull_meV_per_atom": 44, "magnetic_order": "none"}, "notes_on_the_results": {"notes": ["The parameters are for atoms at rest. Velocities are for the γ ray of 73 keV. The splitting has the sign of eQVzz, for the ground level's tabulated quadrupole moment Q of +751 mb (Stone, IAEA, INDC(NDS)-0833, 2021).", "By Löwdin's projections in the DFT code, Ir's d orbitals hold 8.10 electrons, and dxy + dx²−y² − (dxz + dyz)/2 − dz² is +0.13, with z along the axis of Vzz. These counts move charge from anions to cations, so they compare only between sites with like neighbours, and to about 0.03 electron. A positive imbalance makes Vzz more positive, but uneven p orbitals, which aren't counted, often outweigh it.", "The isomer shift is against Ir metal, from the density at the nucleus by a straight line that is fitted to the measured shifts of 7 sites. So few sites make the known error itself unsure, and five of them are complex ions, which we calculated in salts of our own choice.", "The remaining notes are on the crystal's structure and ground state.", "The crystal lies 44 meV per atom above another structure of this formula, one built by analogy with a form of BaIr₂Si₂, in space group P2_1/c."]}, "run_times": {"this_property": ["r²SCAN single point with electric field gradients (10 atoms, 1,920 k-points): 2.2 min on 4 vCPUs (Intel Xeon).", "r²SCAN single point with electric field gradients on a coarser k-mesh as a check (10 atoms, 864 k-points): 94 s on 4 vCPUs (Intel Xeon).", "r²SCAN single point (10 atoms, 384 k-points): 46 s on 4 vCPUs (Intel Xeon).", "Together these used 18 vCPU-minutes."]}}